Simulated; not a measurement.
{"formula": "Pb4TiO6", "space_group": "Cc", "property": "orbital make-up of the electronic states", "method": {"name": "r²SCAN, with Löwdin's projections of the states", "program": "our DFT code", "known_error": "In our tests on 61 crystals, our DFT code and VASP agreed within 0.05 eV on a centre and 1 point on a share nine times in ten, but another choice of orbitals often changes a share by 10 to 60% of itself, and typically moves a centre by 0.1 eV, or by 0.3 for an early metal's d and 0.7 for a metal's p."}, "notes": ["Our DFT code projects the states on free atoms' orbitals, made orthogonal by Löwdin's method, and our own script averages over energy, so counts and shares are approximate.", "A shell's centre is the mean energy of the middle 80% of its filled states, over all its element's atoms, and its marks are the means around their 10% and 90% points. Its count includes its share of the bonds, so a formally empty shell has one too.", "What a shell has below the lowest energy that is counted, as in the 2s bands of N, O and F, is left out, so its count can be short.", "Energies are from the valence-band top, and states are counted down to −12 eV, or −17 for Pb 6s. A shell may have gaps between its marks, so its centre is a mean and needn't be a level. Weight in a distant band can pull a mark far out, and the centre too.", "The shares of the highest filled and the lowest empty state are means over any states that are degenerate with them. Those within 0.3 eV can differ, since a flatter band nearby can outweigh that state.", "The rest of the states lies in shells that aren't named, such as most elements' outer s, or in no orbital, as between the atoms. Most metals' empty p shells aren't projected on, so their neighbours' counts and shares take in part of that weight.", "These states are calculated without spin–orbit coupling, which would split Pb 6p.", "The remaining notes are on the crystal's structure and ground state.", "The gap in r²SCAN is typically 20 to 30% too narrow, by our tests.", "With spin–orbit coupling a gap in r²SCAN is usually too narrow, so it needn't be nearer the real one than the gap without."], "structure": {"cell": {"a": 10.352, "b": 6.682, "c": 12.624, "beta": 106.59}, "sites": [["Pb", "4a", 0, 0.1479, 0], ["Pb", "4a", 0.0874, 0.3213, 0.3083], ["Pb", "4a", 0.2332, 0.2401, 0.6434], ["Pb", "4a", 0.3548, 0.1633, 0.9696], ["Ti", "4a", 0.3621, 0.2651, 0.2277], ["O", "4a", 0.0042, 0.3694, 0.8143], ["O", "4a", 0.073, 0.2791, 0.4838], ["O", "4a", 0.2187, 0.1066, 0.1679], ["O", "4a", 0.3084, 0.4192, 0.329], ["O", "4a", 0.3952, 0.4001, 0.1093], ["O", "4a", 0.3936, 0.1208, 0.5697]], "relaxed_in": "r²SCAN", "starting_structure": "a calculated one from the Alexandria database"}, "values": {"filled_shells": {"Pb 6s": {"electrons_per_atom": 1.8, "centre_eV": -5.81, "lower_mark_eV": -7.6, "upper_mark_eV": -0.6}, "Pb 6p": {"electrons_per_atom": 1.1, "centre_eV": -2.71, "lower_mark_eV": -4.7, "upper_mark_eV": -0.7}, "Ti 3d": {"electrons_per_atom": 2.1, "centre_eV": -3.0, "lower_mark_eV": -4.6, "upper_mark_eV": -1.4}, "O 2p": {"electrons_per_atom": 4.9, "centre_eV": -2.37, "lower_mark_eV": -4.7, "upper_mark_eV": -0.8}}, "shares_within_0.3_eV_of_the_valence_band_top_percent": {"O 2p": 63, "Pb 6s": 23, "Pb 6p": 10, "Ti 3d": 2, "the rest": 2}, "shares_within_0.3_eV_of_the_conduction_band_bottom_percent": {"Pb 6p": 67, "O 2p": 9, "Ti 3d": 7, "Pb 6s": 4, "the rest": 14}, "shares_of_the_highest_filled_state_percent": {"O 2p": 62, "Pb 6s": 24, "Pb 6p": 9, "Ti 3d": 2, "the rest": 2}, "shares_of_the_lowest_empty_state_percent": {"Pb 6p": 69, "O 2p": 8, "Ti 3d": 5, "Pb 6s": 3, "the rest": 15}}, "ground_state": {"method": "r²SCAN", "program": "our DFT code", "energy_above_hull_meV_per_atom": 101, "magnetic_order": "none"}, "run_times": {"this_property": ["Our DFT code, r²SCAN single point with density of states (22 atoms, 75 k-points, 500-point k-mesh for the density of states): 99 s on 16 vCPUs (AMD EPYC)."]}}